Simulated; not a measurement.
{"formula": "Pd9ZnBi2", "space_group": "P4/mmm", "property": "relaxed structure and formation energy", "method": {"name": "r²SCAN", "program": "dft", "known_error": "On alloys and other crystals with few anions or none in our tests, it missed measured formation enthalpies by 0.05 eV per atom and volumes by 1.5% on average. Its competing phases and elements may have used any of our builds. Put on one zero, their energies agreed within 0.13 meV per atom in nine of ten, but about one magnetic run in fifty ended in another state."}, "notes": ["A learned potential took the relaxation's first steps, and DFT finished it. No distortion of lower symmetry was looked for, except any that an order of spins or orbitals brings, so the crystal may be unstable against one.", "The values with spin–orbit coupling rest on a further run, with no atom moved. All the others leave it out. In our tests on four compounds of Pb, formation energies lay 0.12 eV per atom below measured enthalpies on average without the coupling, and 0.03 below with it.", "The hull is built from a list of measured and predicted phases of these elements, in the same method. Most of those were relaxed by a learned potential and then loosely by DFT, which in a few left the potential's cell as it was.", "In our tests the cohesive energies of 22 transition metals missed by 0.4 eV per atom on average, and a compound carries its elements' errors in proportion.", "Without spin–orbit coupling, which lowers free atoms of Tl, Pb, Bi and Po, the cohesive energy is too high.", "A label such as Pd1 counts that element's sites, in the structure's order.", "The formation energy is relative to fcc Pd (ferromagnetic in r²SCAN, unlike the real metal; the moments lower that metal by about 10 meV per Pd atom), hcp Zn and rhombohedral Bi.", "Our list of phases has no other structure of this formula, so none was compared."], "values": {"formation_energy_eV_per_atom": -0.288, "energy_above_hull_meV_per_atom": 1, "cohesive_energy_eV_per_atom": 3.87, "band_gap_eV": 0.0, "states_at_fermi_level_per_eV_per_atom": null, "unenhanced_sommerfeld_coefficient_mJ_per_K2_per_mol_of_atoms": null, "density_g_per_cm3": 12.24, "volume_Å3_per_atom": 16.3, "magnetic_order": "none", "formation_energy_with_spin_orbit_eV_per_atom": -0.247, "band_gap_with_spin_orbit_eV": 0.0, "states_at_fermi_level_with_spin_orbit_per_eV_per_atom": null, "dimensions_of_bonding": 3, "is_polar": false, "nearest_neighbours_Å": {"Pd–Pd": 2.73, "Pd–Zn": 2.73, "Pd–Bi": 2.83}, "neighbours": {"Pd1": "8 Pd at 2.73 Å and 4 Zn at 2.86 Å [cuboctahedron]", "Pd2": "8 Pd (4 at 2.85 and 4 at 2.86 Å) and 4 Bi at 2.96 Å [cuboctahedron]", "Pd3": "8 Pd (4 at 2.85 and 4 at 2.94 Å) and 4 Bi at 2.86 Å [cuboctahedron]", "Pd4": "8 Pd (2 at 2.73, 4 at 2.86 and 2 at 2.94 Å), 2 Zn at 2.73 Å and 2 Bi at 2.83 Å [cuboctahedron]", "Zn": "12 Pd (8 at 2.73 and 4 at 2.86 Å) [cuboctahedron]", "Bi": "12 Pd (4 at 2.83, 4 at 2.86 and 4 at 2.96 Å) [cuboctahedron]"}, "shortest_distances_of_other_pairs_Å": {"Zn–Bi": 3.82}, "lowest_mixture_of_other_formulas": [{"formula": "Pd3Bi", "space_group": "Pmma", "share_of_atoms": 0.5, "formation_energy_eV_per_atom": -0.239, "structure_is_from": "the Materials Project"}, {"formula": "Pd5Bi", "space_group": "C2/m", "share_of_atoms": 0.25, "formation_energy_eV_per_atom": -0.195, "structure_is_from": "Alexandria"}, {"formula": "Pd2Zn", "space_group": "Pnma", "share_of_atoms": 0.25, "formation_energy_eV_per_atom": -0.48, "structure_is_from": "the Materials Project"}], "energy_above_that_mixture_meV_per_atom": 1}, "structure": {"cell": {"a": 4.042, "c": 11.973}, "sites": [["Pd", "1a", 0, 0, 0], ["Pd", "2e", 0, 0.5, 0.5], ["Pd", "2g", 0, 0, 0.3323], ["Pd", "4i", 0, 0.5, 0.1537], ["Zn", "1c", 0.5, 0.5, 0], ["Bi", "2h", 0.5, 0.5, 0.3194]], "relaxed_in": "r²SCAN", "before_relaxation": {"source": "a calculated one from the Alexandria database", "space_group": "P4/mmm", "cell": {"a": 4.082, "c": 12.072}, "sites": [["Pd", "1a", 0, 0, 0], ["Pd", "2e", 0, 0.5, 0.5], ["Pd", "2g", 0, 0, 0.3321], ["Pd", "4i", 0, 0.5, 0.1544], ["Zn", "1c", 0.5, 0.5, 0], ["Bi", "2h", 0.5, 0.5, 0.3198]]}}, "notes_on_the_results": {"notes": ["The relaxed crystal is itself among the listed phases, one from Alexandria.", "No lower state came from starting with parallel or opposed spins.", "No value is given for the states at the Fermi level or the Sommerfeld coefficient, since the states vary too steeply with energy there for an average to describe them."]}, "run_times": {"relaxation_and_ground_state": ["The learned potential PET-MAD, first guess at the structure, which DFT may not use (12 atoms): 15 s on 4 vCPUs (AMD EPYC).", "r²SCAN single point, 6 runs (12 atoms): from 11 s (50 k-points, spin-polarised) to 23 s (144 k-points, spin-polarised, light settings) on 4 vCPUs (AMD EPYC), summing to 1.7 min.", "r²SCAN single point, 3 runs (24 atoms, 72 k-points, spin-polarised, light settings): 11 to 18 s each on 16 vCPUs (AMD EPYC), summing to 42 s.", "r²SCAN relaxation (12 atoms, 196 k-points, 5 steps): 8 s on 16 vCPUs (AMD EPYC).", "r²SCAN single point with band energies (12 atoms, 256 k-points, bands at 115 k-points): 12 s on 16 vCPUs (AMD EPYC).", "r²SCAN single point with density of states (12 atoms, 147 k-points, 1,176-point k-mesh for the density of states): 13 s on 16 vCPUs (AMD EPYC).", "r²SCAN+SOC single point with density of states (12 atoms, 147 k-points, 1,176-point k-mesh for the density of states): 40 s on 16 vCPUs (AMD EPYC).", "Together these used 38 vCPU-minutes."]}}